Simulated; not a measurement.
{"conductor": "NbAs (TaAs type)", "space_group": "I4_1md (109)", "shape": "a free-standing (100) film", "atoms_in_the_bare_cut's_repeat": "Nb8As8", "cover_on_the_upper_face": "O", "nominal_thickness_nm_at_r²SCAN's_lattice": 0.69, "series": ["The (100) films of NbAs (TaAs type), with O on the upper face", "Covers on the 0.69 nm (100) film of NbAs (TaAs type)"], "about": "The ballistic conductance counts the channels that are open along the current, with the atoms at rest. It's the most that this perfect periodic structure could pass, with ideal contacts, and isn't a resistivity: a real line conducts far less once it's longer than a mean free path, and roughness can scatter its surface's states most.", "method": "Plane-wave PAW DFT in VASP, in r²SCAN, PBEsol, RPBE and PBEsol+SOC, at 450 eV, with the datasets O, As and Nb_pv, about 13 Å of vacuum and no dipole correction. The structure is r²SCAN's, and in PBEsol and RPBE it's scaled evenly to that method's own bulk volume, without being relaxed again. PBEsol+SOC adds spin–orbit coupling to PBEsol's converged potential, without further self-consistency. The self-consistent run, which gives the work function, has a Gaussian smearing of 0.06 eV, and k-points that span 60 Å or more. In its fixed potential we took the bands and their slopes at 85 k-points in r²SCAN. Our own script then continued each level linearly across its cell of that mesh, found the chemical potential at 300 K, and averaged the number of open channels over the electrons' energies. The bulk's values are calculated likewise, along the same direction, with our tests' finer mesh and shorter step, which may still leave them a few per cent too high. The nominal thickness is that of a layer that holds the conductor's atoms at the bulk's mean volume for an atom. The adsorption energy is over the bare film and half of a molecule of O2, at 0 K and with no zero-point energy, so a negative one binds. 1 fΩ m² is 10⁻¹⁵ Ω m², and one quantum is 77.5 µS.", "structure_found_by": "It's a flat cut through the crystal. It keeps r²SCAN's bulk lattice along its plane, in the shortest repeat. PBEsol relaxed all its atoms, both as cut and from a shaken start with no symmetry. The shaken one ended no lower, to within 6 meV, so r²SCAN then relaxed the other. Longer repeats and other packings weren't searched, so it needn't be the lowest form, and a real film might reconstruct or break up. One O atom in each repeat was then set on the upper face at 6 places in turn, and the whole film was shaken and relaxed in PBEsol. Those ended up to 4.48 eV apart, and r²SCAN relaxed the lowest, in any symmetry that it nearly had and that cost it no energy. Other coverages, other orders and starts beneath the face weren't tried. The cover has one atom in each repeat of the bare film, or 2.4 per nm². It's perfectly ordered, so it changes the bands but scatters nothing. Its atoms lie 3.5 Å apart, in rows that are 11.8 Å apart and run at 0° to [010] and 90° to [001]. r²SCAN's relaxation has 0.1 eV of smearing, and k-points that span 40 Å or more. With those it also tried a start with parallel moments and one with mixed signs. Moments lowered it, but were all under 0.1 μB once it had relaxed again, so the final runs start with no spin. r²SCAN was also searched again with its final run's settings, from parallel and mixed moments, and the lowest settled state is taken if it's over 3 meV lower, in that method alone and with no further relaxation. Another magnetic order may be lower still. The bare film, with which it's compared, is magnetic in r²SCAN.", "tests": "Our sums gave free electrons' exact conductance within 1% in one, two and three dimensions, but they can miscount at a node or a small gap, usually upwards, unless the mesh there is very fine. Several metals' bulk conductances are within about 1% of those that a second code, our DFT code, gave by another method, and CoSi's and CuAl2's within 3%. A finer mesh moved most tested bulks' by at most about 1%. In seven films, of Cu, Ru, Mo, NiAl, MoP, CoSi and NbAs, a cutoff of 600 eV, 5 Å more vacuum, denser k-points or a finer mesh for the bands moved r²SCAN's conductance by at most 1.1%, its excess energy by 0.4% and its work function by 0.03 eV (0.7%). ", "lab_check": "The conductance hasn't been checked against measurements. The work functions missed our check, on 24 clean faces of ten elements, in films of 1.5 nm or more, against Derry, Kern and Worth's recommended values (as arXiv:1902.07811 quotes them). On average r²SCAN's were 0.28 eV (5.9%) off, PBEsol's 0.20 eV (4.2%) and RPBE's 0.41 eV (8.7%), mostly too low, where our mark was 5%. Their changes between faces were 38 to 43% off, against a mark of 35%, though about 89% had the right sign.", "doubts": ["Some of these results are doubtful; see the notes after them."], "results": {"r²SCAN": {"ballistic_conductance_along": {"[010]": {"in_quanta_of_2e2_over_h_per_nm_of_width": 2.07, "per_area_of_the_cross_section_per_fOhm_m2": 0.231, "the_bulk's_per_fOhm_m2": 0.0468, "over_the_bulk's": 4.94, "over_the_bare_film's": 0.555, "quanta_with_the_chemical_potential_shifted_by_eV": {"-0.2": 3.42, "-0.1": 2.48, "+0.1": 1.7, "+0.2": 2.44}, "percent_in_the_up_spin": 37}, "[001]": {"in_quanta_of_2e2_over_h_per_nm_of_width": 1.15, "per_area_of_the_cross_section_per_fOhm_m2": 0.128, "the_bulk's_per_fOhm_m2": 0.021, "over_the_bulk's": 6.1, "over_the_bare_film's": 0.644, "quanta_with_the_chemical_potential_shifted_by_eV": {"-0.2": 1.06, "-0.1": 0.899, "+0.1": 1.3, "+0.2": 1.74}, "percent_in_the_up_spin": 44}}, "density_of_states_at_the_chemical_potential_per_eV_and_atom_of_the_conductor": 0.464, "the_bulk's_density_of_states": 0.0445, "mean_of_the_two_faces'_work_functions_eV": 4.63, "adsorption_energy_eV_per_atom": -5.4, "moments_in_the_atoms'_spheres_muB": {"least": -0.01, "most": 0.17, "sum": 0.3}, "another_state_of_the_spins": {"from": "the relaxation's own state, so the values above are from larger starting moments", "the_cell's_energy_over_the_state_above_eV": 0.013, "moments_muB": "none", "conductance_per_area_per_fOhm_m2": {"[010]": 0.254, "[001]": 0.145}}}, "PBEsol": {"lengths_scaled_by": 0.9915, "ballistic_conductance_along": {"[010]": {"in_quanta_of_2e2_over_h_per_nm_of_width": 2.94, "per_area_of_the_cross_section_per_fOhm_m2": 0.331, "the_bulk's_per_fOhm_m2": 0.0501, "over_the_bulk's": 6.62, "over_the_bare_film's": 0.666, "quanta_with_the_chemical_potential_shifted_by_eV": {"-0.2": 3.67, "-0.1": 3.27, "+0.1": 1.92, "+0.2": 2.71}}, "[001]": {"in_quanta_of_2e2_over_h_per_nm_of_width": 1.4, "per_area_of_the_cross_section_per_fOhm_m2": 0.158, "the_bulk's_per_fOhm_m2": 0.0226, "over_the_bulk's": 7.01, "over_the_bare_film's": 0.628, "quanta_with_the_chemical_potential_shifted_by_eV": {"-0.2": 1.13, "-0.1": 1.01, "+0.1": 1.45, "+0.2": 1.84}}}, "the_bulk's_density_of_states": 0.0483, "mean_of_the_two_faces'_work_functions_eV": 4.61, "adsorption_energy_eV_per_atom": -5.33}, "RPBE": {"lengths_scaled_by": 1.0074, "ballistic_conductance_along": {"[010]": {"in_quanta_of_2e2_over_h_per_nm_of_width": 2.64, "per_area_of_the_cross_section_per_fOhm_m2": 0.292, "the_bulk's_per_fOhm_m2": 0.0495, "over_the_bulk's": 5.91, "over_the_bare_film's": 0.624, "quanta_with_the_chemical_potential_shifted_by_eV": {"-0.2": 3.6, "-0.1": 3.16, "+0.1": 1.78, "+0.2": 2.62}, "conductivity_over_the_bulk's_if_all_states_had_one_lifetime": 2.45}, "[001]": {"in_quanta_of_2e2_over_h_per_nm_of_width": 1.34, "per_area_of_the_cross_section_per_fOhm_m2": 0.149, "the_bulk's_per_fOhm_m2": 0.0224, "over_the_bulk's": 6.64, "over_the_bare_film's": 0.625, "quanta_with_the_chemical_potential_shifted_by_eV": {"-0.2": 1.12, "-0.1": 0.986, "+0.1": 1.37, "+0.2": 1.77}, "conductivity_over_the_bulk's_if_all_states_had_one_lifetime": 4.55}}, "the_bulk's_density_of_states": 0.0529, "mean_of_the_two_faces'_work_functions_eV": 4.44, "adsorption_energy_eV_per_atom": -4.86}, "PBEsol+SOC": {"lengths_scaled_by": 0.9915, "ballistic_conductance_along": {"[010]": {"in_quanta_of_2e2_over_h_per_nm_of_width": 2.79, "per_area_of_the_cross_section_per_fOhm_m2": 0.314, "the_bulk's_per_fOhm_m2": 0.0419, "over_the_bulk's": 7.48, "over_the_bare_film's": 0.68, "quanta_with_the_chemical_potential_shifted_by_eV": {"-0.2": 3.63, "-0.1": 3.25, "+0.1": 1.93, "+0.2": 2.67}}, "[001]": {"in_quanta_of_2e2_over_h_per_nm_of_width": 1.4, "per_area_of_the_cross_section_per_fOhm_m2": 0.158, "the_bulk's_per_fOhm_m2": 0.0199, "over_the_bulk's": 7.92, "over_the_bare_film's": 0.689, "quanta_with_the_chemical_potential_shifted_by_eV": {"-0.2": 1.11, "-0.1": 1.01, "+0.1": 1.45, "+0.2": 1.82}}}, "the_bulk's_density_of_states": 0.0473}}, "agreement_on_the_conductance_per_area": {"[010]": {"range_across_methods_as_percent_of_their_mean": 34, "it_is": "above the bulk's in every method"}, "[001]": {"range_across_methods_as_percent_of_their_mean": 20, "it_is": "above the bulk's in every method"}}, "inside_the_film": {"about": "In r²SCAN. The shares of the conductance along [010] weigh each state by its projections on the atoms' spheres, which favour d orbitals.", "layers": 4, "spacings_of_the_top_layers_in_the_bulk_and_here_A": [[1.735, 1.674], [1.735, 1.824], [1.735, 1.63]], "the_cover": {"atoms_per_nm2": 2.4, "height_over_the_conductor's_highest_atom_A": 0.75, "bonds_within_1.25_times_its_shortest_A": {"Nb": [2.07, 2.07, 2.13]}, "percent_of_the_conductance": 0.8}, "percent_of_the_conductance_by_layer_from_the_top": [["Nb2As2", 17.8], ["Nb2As2", 19.9], ["Nb2As2", 22.1], ["Nb2As2", 39.5]]}, "structure_in_r²SCAN": {"repeat_A": [[3.4692, 0.0, 0.0], [0.0, 11.7848, 0.0]], "currents'_directions": {"[010]": [1.0, 0.0, 0.0], "[001]": [0.0, -1.0, 0.0]}, "atoms_A": [["As", -0.021, 10.077, 7.292], ["As", 1.714, 1.361, 7.414], ["Nb", -0.021, 3.294, 7.681], ["Nb", 1.714, 5.602, 7.617], ["As", 1.714, 3.999, 9.493], ["As", -0.021, 6.888, 9.097], ["Nb", 1.714, 8.953, 8.908], ["Nb", -0.021, 0.174, 9.026], ["As", -0.021, 9.859, 10.625], ["As", 1.714, 1.031, 10.955], ["Nb", -0.021, 3.083, 11.177], ["Nb", 1.714, 6.079, 11.065], ["As", 1.714, 4.203, 12.821], ["As", -0.021, 7.196, 12.718], ["Nb", 1.714, 9.141, 12.41], ["Nb", -0.021, -0.345, 12.568], ["O", 1.714, -0.865, 13.573]]}, "notes_on_the_results": {"doubts": ["It has moments in r²SCAN, unlike the bulk in these runs. r²SCAN tends to overestimate a metal's moments, so they may be too large or spurious.", "Only r²SCAN's values are of a state with spin, as the other methods' final runs have none, which is part of their spread.", "In r²SCAN two starts ended in different states of the spins. "]}, "run_times": ["r²SCAN relaxation of a bulk crystal, in VASP, 2 runs (4 atoms): 49 to 277 s each on 16 vCPUs (AMD EPYC).", "r²SCAN bands of a bulk crystal, in VASP (4 atoms): 8,225 s on 32 vCPUs (AMD EPYC).", "PBEsol relaxation of a bulk crystal, in VASP, 2 runs (4 atoms): 22 to 97 s each on 16 vCPUs (AMD EPYC, Intel Xeon).", "PBEsol bands of a bulk crystal, in VASP (4 atoms): 2,937 s on 32 vCPUs (AMD EPYC).", "RPBE relaxation of a bulk crystal, in VASP, 2 runs (4 atoms): 27 to 112 s each on 16 vCPUs (AMD EPYC, Intel Xeon).", "RPBE bands of a bulk crystal, in VASP (4 atoms): 5,113 s on 32 vCPUs (AMD EPYC).", "PBEsol bands with spin–orbit coupling of a bulk crystal, in VASP (4 atoms): 16,429 s on 32 vCPUs (AMD EPYC).", "PBEsol relaxation of a film, in VASP, 9 runs (16 to 17 atoms): 159 to 2,654 s each on 32 vCPUs (AMD EPYC, Intel Xeon).", "r²SCAN relaxation of a film, in VASP, 4 runs (16 to 17 atoms): 475 to 1,201 s each on 32 vCPUs (AMD EPYC, Intel Xeon).", "r²SCAN single point of a film, in VASP, 9 runs (16 to 17 atoms): 289 to 3,021 s each on 32 vCPUs (AMD EPYC, Intel Xeon).", "r²SCAN bands of a film, in VASP, 4 runs (16 to 17 atoms): 1,419 to 7,002 s each on 32 vCPUs (AMD EPYC, Intel Xeon).", "r²SCAN single point of a bulk crystal, in VASP (4 atoms): 173 s on 16 vCPUs (Intel Xeon).", "PBEsol bands of a film, in VASP, 2 runs (16 to 17 atoms): 578 to 1,095 s each on 32 vCPUs (AMD EPYC, Intel Xeon).", "PBEsol single point of a bulk crystal, in VASP (4 atoms): 72 s on 16 vCPUs (AMD EPYC).", "RPBE bands of a film, in VASP, 2 runs (16 to 17 atoms): 711 to 942 s each on 32 vCPUs (AMD EPYC, Intel Xeon).", "RPBE single point of a bulk crystal, in VASP (4 atoms): 56 s on 16 vCPUs (Intel Xeon).", "PBEsol bands with spin–orbit coupling of a film, in VASP, 2 runs (16 to 17 atoms): 2,857 to 4,945 s each on 32 vCPUs (AMD EPYC, Intel Xeon).", "PBEsol relaxation of a film, in VASP, which ended unfinished, 2 runs (17 atoms): 2,128 to 2,274 s each on 32 vCPUs (AMD EPYC).", "r²SCAN relaxation of a molecule, in VASP, 2 runs (2 atoms): 24 to 63 s each on 16 vCPUs (AMD EPYC).", "r²SCAN single point of a molecule, in VASP (2 atoms): 34 s on 16 vCPUs (AMD EPYC).", "PBEsol single point of a film, in VASP (16 atoms): 174 s on 32 vCPUs (Intel Xeon).", "PBEsol relaxation of a molecule, in VASP, 2 runs (2 atoms): 14 to 30 s each on 16 vCPUs (AMD EPYC).", "PBEsol single point of a molecule, in VASP (2 atoms): 14 s on 16 vCPUs (AMD EPYC).", "RPBE single point of a film, in VASP (16 atoms): 264 s on 32 vCPUs (Intel Xeon).", "RPBE relaxation of a molecule, in VASP, 2 runs (2 atoms): 17 to 28 s each on 16 vCPUs (AMD EPYC).", "RPBE single point of a molecule, in VASP (2 atoms): 13 s on 16 vCPUs (AMD EPYC)."]}